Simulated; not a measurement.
{"material": "ZrSi on InGaP₂(001)", "family": "semiconductors under one contact", "design": {"semiconductor": "InGaP2", "face": "(001)", "contact": "ZrSi"}, "name": "ZrSi on InGaP₂(001)", "semiconductor": "InGaP2", "semiconductor_face": "(001)", "contact": "ZrSi", "contact_structure": "FeB type", "contact_space_group": "Pnma", "spin": "none, so any magnetic order is left out", "terminating_element": null, "segregated_element": null, "method": "Periodic cells of alternating semiconductor and contact, each with two interfaces and its own orientation of the contact, which takes the strain. The learned potential PET-MAD chose each cell's endings and arrangement. Our DFT code then relaxed all but the semiconductor's middle in r²SCAN (PAW, 480 eV). A barrier joins r²SCAN's Fermi level to the bulk's HSE06 band edges through the electrostatic potential in that middle, with spin–orbit coupling in the valence edge. It and the interface energy are means of the cell's two interfaces. The interface energy is against the bulk semiconductor and the strained contact, whose strain energy is the learned potential's, at the chemical potentials given, which are in the middle of any range that is left free, and against the pure element for any added atoms. That with no reservoir has each cell at the potentials that favour it least, of those that the two crystals allow with the difference between the two mixed elements held as given. A relaxation has settled once its forces are under 0.12 eV/Å and the next step promises under 0.03 eV, or once they are under 0.35 eV/Å and two steps have gained under 0.03 eV.", "check_against_measurements": {"summary": "The calculated electron barriers were compared with 84 published values, for cleanly laid metals and a few silicides on 16 semiconductors, and their difference between two semiconductors under one contact was 0.42 eV off (root mean square), or 0.38 eV without two partly finished cases. Diamond, SiC, GaN and ZnO were then set aside, as their barriers had been 0.6 to 1.2 eV off in separate checks of changing the contact, and on the other eleven it was 0.30 eV off, against 0.58 eV for predicting none, with barriers that were 0.16 eV too low on average, and nearly 0.4 eV on ZnS, ZnTe and CdTe. The difference between two contacts on one III–V crystal was worse than predicting none, and so was that between two nitrides or other such compounds on Si or Ge. On Ge, counting a later comparison, six of the seven contacts that were calculated under 0.35 eV measure 0.49 to 0.60. The ordered alloys, InAs, GaSb, AlSb, AlP, BP, BAs, BeTe, CdSe, the polar faces of CdS, compound contacts on any of these but Si and Ge, hole barriers, interface energies and the effect of changing the face are unchecked.", "properties": {"electron barrier": {"bar": "missed, with an error in a change of 0.42 eV, against a bar of 0.40 and 1.50 for predicting no change, once two partly finished cases are counted", "least_change_taken_as_resolved": "0.45 eV"}}, "failed": {"a barrier's change between two contacts on one III–V crystal": "an error in a change of 0.22 eV, against a bar of 0.40 and 0.17 for predicting no change", "a barrier's change between two nitrides or other such compounds on Si or Ge": "an error in a change of 0.36 eV, against a bar of 0.40 and 0.26 for predicting no change"}}, "notes": ["every interface is clean and at 0 K; the search lets the outer 3 to 4 Å of each crystal mix, which for a reactive metal can take up most or all of the contact, as that may be only 11 Å thick", "the search is short and can miss the lowest arrangement, and the barriers have no image lowering or band bending", "the k-mesh is shifted to leave out the zone's centre, so states at a band's very edge aren't sampled; a negative barrier means that the Fermi level lies in the band, and its size is rough", "VASP supplied the band edges' small steps from the k-mesh to the true extrema, and the spin–orbit shift", "the two mixed elements' chemical potentials differ as the energies of formation of InP and GaP do, or as nearly as the contact allows", "InGaP₂ is an ordered crystal, which stands for the alloy with equal parts"], "caution": "Some of these results are doubtful; see the notes after them.", "electron_barrier_eV": 0.67, "hole_barrier_eV": 1.07, "hse06_band_gap_eV": 1.73, "interface_energy_J_per_m2": 0.34, "interface_energy_with_no_reservoir_J_per_m2": 1.54, "values_are": "means over the cells", "cells_without_a_result": 0, "barrier_standard_error_eV": 0.13, "barrier_standard_error_is": "from the difference between a cell's two interfaces", "chemical_potentials_against_the_elements_eV": {"In": -0.35, "Ga": -0.64, "P": -0.35, "Zr": -0.99, "Si": -0.99}, "cells": [{"contact_face": "(100)", "contact_strains_percent": [1.0, -5.6], "area_angstrom2": 96.1, "formula": "Ga24In24P55Si30Zr43", "electron_barrier_eV": 0.58, "hole_barrier_eV": 1.15, "interface_energy_J_per_m2": 0.44, "rough_electron_barriers_at_the_semiconductors_upper_and_lower_faces_from_the_field_in_its_middle_eV": [0.36, 0.79], "k_mesh": [4, 4, 1], "largest_force_eV_per_angstrom": 0.112, "relaxation_settled": true, "thickest_mixed_layer_angstrom": 1.8, "contact_atoms": 73, "contact_atoms_over_3.6_angstrom_from_the_semiconductors": 48, "structure_from_the_learned_potential": {"lattice_angstrom": [[4.002, 8.004, 0.0], [-8.004, 8.004, 0.0], [0.39, 2.417, 37.676]], "species": ["Si", "Si", "Si", "Si", "Si", "Si", "Si", "Si", "Si", "Si", "Zr", "Zr", "Zr", "Zr", "Zr", "Zr", "Zr", "Zr", "Zr", "Zr", "P", "P", "P", "P", "P", "P", "In", "Zr", "Zr", "In", "In", "In", "In", "In", "P", "P", "P", "P", "P", "P", "Ga", "Ga", "Ga", "Ga", "Ga", "Ga", "P", "P", "P", "P", "P", "P", "In", "In", "In", "In", "In", "In", "P", "P", "P", "P", "P", "P", "Ga", "Ga", "Ga", "Ga", "Ga", "Ga", "P", "P", "P", "P", "P", "P", "In", "In", "In", "In", "In", "In", "P", "P", "P", "P", "P", "P", "Ga", "Ga", "Ga", "Ga", "Ga", "Ga", "P", "P", "P", "P", "P", "P", "In", "In", "In", "In", "In", "In", "P", "P", "P", "P", "P", "P", "Ga", "Ga", "Ga", "Ga", "Ga", "Zr", "Ga", "P", "P", "P", "P", "P", "P", "P", "Zr", "Zr", "Zr", "Zr", "Zr", "Zr", "Zr", "Zr", "Zr", "Zr", "Si", "Si", "Si", "Si", "Si", "Si", "Si", "Si", "Si", "Si", "Zr", "Zr", "Zr", "Zr", "Zr", "Zr", "Zr", "Zr", "Zr", "Zr", "Si", "Si", "Si", "Si", "Si", "Si", "Si", "Si", "Si", "Si", "Zr", "Zr", "Zr", "Zr", "Zr", "Zr", "Zr", "Zr", "Zr", "Zr"], "cartesian_positions_angstrom": [[1.157, 9.687, -15.56], [0.386, 3.303, -15.542], [-2.068, 8.067, -15.52], [-4.431, 12.903, -15.486], [-5.255, 6.494, -15.482], [-0.6, 1.216, -14.878], [-3.013, 5.991, -14.858], [0.202, 7.609, -14.847], [-5.391, 10.8, -14.826], [-2.2, 12.403, -14.816], [-1.836, 3.712, -14.076], [-1.063, 10.055, -14.038], [1.388, 5.344, -13.976], [-3.44, 14.95, -13.912], [-4.277, 8.474, -13.91], [0.892, 2.167, -12.86], [-1.45, 6.832, -12.846], [1.77, 8.581, -12.825], [-4.606, 5.196, -12.772], [-3.855, 11.7, -12.766], [0.57, 10.882, -12.264], [-0.245, 4.488, -12.186], [-2.528, 9.189, -12.088], [2.974, 6.118, -12.038], [-5.907, 7.756, -11.928], [-2.156, 12.243, -10.919], [0.729, 6.976, -10.598], [-3.838, 7.814, -10.394], [3.936, 7.943, -10.411], [-5.896, 10.519, -10.185], [-2.068, 5.241, -10.176], [-1.984, 2.34, -10.065], [-1.805, 10.138, -9.678], [-2.112, 14.005, -9.219], [0.122, 1.883, -8.458], [-4.062, 9.862, -8.423], [-4.437, 14.151, -8.356], [-0.118, 5.959, -8.427], [-3.844, 6.099, -8.232], [0.193, 9.945, -8.254], [-3.93, 3.958, -6.987], [-4.011, 8.027, -6.88], [-4.043, 12.045, -7.124], [-0.05, 0.002, -6.951], [0.074, 3.97, -7.143], [-0.022, 7.908, -7.044], [-2.01, 12.017, -5.786], [-6.04, 8.003, -5.686], [-5.987, 11.979, -5.756], [1.95, 8.007, -5.687], [-1.912, 3.997, -5.744], [-1.982, 8.02, -5.687], [-2.001, 10.005, -4.164], [-6.003, 6.003, -4.164], [-6.003, 10.005, -4.164], [2.001, 6.003, -4.164], [-2.001, 2.001, -4.164], [-2.001, 6.003, -4.164], [0.0, 10.005, -2.616], [-4.002, 6.003, -2.616], [-4.002, 10.005, -2.616], [-4.002, 14.007, -2.616], [0.0, 2.001, -2.616], [0.0, 6.003, -2.616], [-4.002, 4.002, -1.308], [-4.002, 8.004, -1.308], [-4.002, 12.006, -1.308], [0.0, 0.0, -1.308], [0.0, 4.002, -1.308], [0.0, 8.004, -1.308], [-2.001, 12.006, 0.0], [-6.003, 8.004, 0.0], [-6.003, 12.006, 0.0], [2.001, 8.004, 0.0], [-2.001, 4.002, 0.0], [-2.001, 8.004, 0.0], [-2.001, 10.005, 1.549], [-6.003, 6.003, 1.549], [-6.003, 10.005, 1.549], [2.001, 6.003, 1.549], [-2.001, 2.001, 1.549], [-2.001, 6.003, 1.549], [0.0, 10.005, 3.098], [-4.002, 6.003, 3.098], [-4.002, 10.005, 3.098], [-4.002, 14.007, 3.098], [0.0, 2.001, 3.098], [0.0, 6.003, 3.098], [-4.002, 4.002, 4.406], [-4.002, 8.004, 4.406], [-4.002, 12.006, 4.406], [0.0, 0.0, 4.406], [0.0, 4.002, 4.406], [0.0, 8.004, 4.406], [-2.002, 12.062, 5.735], [-5.986, 7.984, 5.723], [-6.009, 12.03, 5.724], [2.018, 7.981, 5.708], [-2.0, 3.986, 5.774], [-2.024, 7.968, 5.682], [-2.017, 9.994, 7.146], [-5.999, 10.008, 7.2], [-1.992, 1.934, 7.284], [-2.057, 6.03, 7.282], [2.039, 6.015, 7.286], [-5.925, 6.041, 7.342], [-0.084, 9.776, 8.731], [-0.02, 6.052, 8.78], [-3.966, 14.192, 8.855], [-3.996, 9.947, 8.79], [0.065, 1.851, 8.929], [-3.954, 5.93, 8.996], [-3.747, 12.082, 9.763], [-0.239, 4.012, 9.888], [0.148, 11.749, 9.951], [-0.257, 7.912, 10.255], [-7.82, 7.871, 10.627], [-5.815, 10.097, 10.674], [-4.291, 7.566, 10.823], [-1.919, 11.61, 11.276], [-1.952, 3.323, 11.338], [1.266, 4.422, 11.652], [-1.992, 7.381, 11.943], [1.119, 8.542, 12.062], [-4.435, 11.944, 12.087], [-5.274, 5.629, 12.149], [2.414, 6.432, 12.886], [-3.218, 9.644, 12.906], [-6.344, 7.93, 12.919], [-0.894, 5.008, 12.957], [0.031, 11.25, 12.964], [-1.194, 1.67, 13.744], [-6.069, 11.194, 13.984], [-3.613, 6.414, 14.008], [-2.837, 12.771, 14.012], [-0.437, 8.041, 14.055], [-4.075, 15.352, 14.888], [-4.864, 8.919, 14.926], [-1.652, 10.494, 14.949], [0.749, 5.751, 14.954], [-2.471, 4.153, 14.963], [-0.228, 3.612, 15.479], [0.654, 10.013, 15.513], [-5.022, 13.215, 15.524], [-5.818, 6.808, 15.552], [-2.633, 8.414, 15.57], [-3.861, 10.89, 16.515], [1.776, 7.713, 16.505], [-0.652, 12.484, 16.524], [-7.065, 9.298, 16.484], [-1.448, 6.097, 16.533], [-4.262, 7.692, 17.589], [1.348, 4.488, 17.557], [-1.033, 9.298, 17.567], [-3.462, 14.094, 17.571], [-1.837, 2.902, 17.572], [-5.418, 10.01, 18.547], [0.211, 6.819, 18.55], [-2.22, 11.605, 18.557], [3.409, 8.418, 18.549], [-3.017, 5.212, 18.561], [-2.059, 7.328, 19.148], [-4.474, 12.124, 19.157], [1.151, 8.932, 19.153], [-5.282, 5.717, 19.157], [0.342, 2.526, 19.159], [-3.238, 9.632, 20.13], [2.403, 6.447, 20.126], [-0.033, 11.235, 20.123], [-6.42, 8.039, 20.146], [-0.812, 4.845, 20.11], [-3.642, 6.454, 21.174], [-6.021, 11.25, 21.207], [-0.419, 8.062, 21.176], [-2.836, 12.841, 21.208], [-1.211, 1.644, 21.194]]}, "structure_relaxed_in_r2scan": {"lattice_angstrom": [[4.002, 8.004, 0.0], [-8.004, 8.004, 0.0], [0.404, 2.403, 37.656]], "species": ["Si", "Si", "Si", "Si", "Si", "Si", "Si", "Si", "Si", "Si", "Zr", "Zr", "Zr", "Zr", "Zr", "Zr", "Zr", "Zr", "Zr", "Zr", "P", "P", "P", "P", "P", "P", "In", "Zr", "Zr", "In", "In", "In", "In", "In", "P", "P", "P", "P", "P", "P", "Ga", "Ga", "Ga", "Ga", "Ga", "Ga", "P", "P", "P", "P", "P", "P", "In", "In", "In", "In", "In", "In", "P", "P", "P", "P", "P", "P", "Ga", "Ga", "Ga", "Ga", "Ga", "Ga", "P", "P", "P", "P", "P", "P", "In", "In", "In", "In", "In", "In", "P", "P", "P", "P", "P", "P", "Ga", "Ga", "Ga", "Ga", "Ga", "Ga", "P", "P", "P", "P", "P", "P", "In", "In", "In", "In", "In", "In", "P", "P", "P", "P", "P", "P", "Ga", "Ga", "Ga", "Ga", "Ga", "Zr", "Ga", "P", "P", "P", "P", "P", "P", "P", "Zr", "Zr", "Zr", "Zr", "Zr", "Zr", "Zr", "Zr", "Zr", "Zr", "Si", "Si", "Si", "Si", "Si", "Si", "Si", "Si", "Si", "Si", "Zr", "Zr", "Zr", "Zr", "Zr", "Zr", "Zr", "Zr", "Zr", "Zr", "Si", "Si", "Si", "Si", "Si", "Si", "Si", "Si", "Si", "Si", "Zr", "Zr", "Zr", "Zr", "Zr", "Zr", "Zr", "Zr", "Zr", "Zr"], "cartesian_positions_angstrom": [[1.155, 9.69, -15.582], [0.381, 3.311, -15.566], [-2.055, 8.082, -15.547], [-4.44, 12.901, -15.518], [-5.258, 6.502, -15.525], [-0.602, 1.239, -14.878], [-3.012, 6.001, -14.864], [0.203, 7.617, -14.843], [-5.399, 10.814, -14.811], [-2.202, 12.406, -14.826], [-1.836, 3.711, -14.103], [-1.047, 10.074, -14.049], [1.375, 5.334, -14.0], [-3.447, 14.94, -13.97], [-4.262, 8.479, -13.968], [0.919, 2.15, -12.828], [-1.454, 6.829, -12.864], [1.776, 8.586, -12.829], [-4.599, 5.184, -12.802], [-3.839, 11.719, -12.765], [0.573, 10.892, -12.255], [-0.256, 4.468, -12.175], [-2.539, 9.201, -12.089], [2.959, 6.107, -12.069], [-5.888, 7.735, -12.07], [-2.184, 12.361, -10.892], [0.697, 6.944, -10.619], [-3.93, 7.82, -10.466], [4.038, 7.871, -10.51], [-5.915, 10.503, -10.139], [-2.118, 5.239, -10.228], [-1.919, 2.278, -10.11], [-1.834, 10.233, -9.69], [-2.099, 14.091, -9.12], [0.123, 1.892, -8.431], [-4.039, 9.915, -8.398], [-4.464, 14.126, -8.338], [-0.142, 5.938, -8.44], [-3.818, 6.071, -8.22], [0.195, 9.934, -8.299], [-3.929, 3.936, -6.991], [-3.997, 8.035, -6.904], [-4.025, 12.068, -7.094], [-0.069, -0.013, -6.957], [0.059, 3.96, -7.136], [-0.034, 7.904, -7.067], [-1.997, 12.01, -5.76], [-6.037, 8.002, -5.692], [-5.992, 11.985, -5.74], [1.933, 8.008, -5.682], [-1.92, 3.994, -5.725], [-1.98, 8.019, -5.681], [-2.001, 10.005, -4.164], [-6.003, 6.003, -4.164], [-6.003, 10.005, -4.164], [2.001, 6.003, -4.164], [-2.001, 2.001, -4.164], [-2.001, 6.003, -4.164], [0.0, 10.005, -2.616], [-4.002, 6.003, -2.616], [-4.002, 10.005, -2.616], [-4.002, 14.007, -2.616], [0.0, 2.001, -2.616], [0.0, 6.003, -2.616], [-4.002, 4.002, -1.308], [-4.002, 8.004, -1.308], [-4.002, 12.006, -1.308], [0.0, 0.0, -1.308], [0.0, 4.002, -1.308], [0.0, 8.004, -1.308], [-2.001, 12.006, 0.0], [-6.003, 8.004, 0.0], [-6.003, 12.006, 0.0], [2.001, 8.004, 0.0], [-2.001, 4.002, 0.0], [-2.001, 8.004, 0.0], [-2.001, 10.005, 1.549], [-6.003, 6.003, 1.549], [-6.003, 10.005, 1.549], [2.001, 6.003, 1.549], [-2.001, 2.001, 1.549], [-2.001, 6.003, 1.549], [0.0, 10.005, 3.098], [-4.002, 6.003, 3.098], [-4.002, 10.005, 3.098], [-4.002, 14.007, 3.098], [0.0, 2.001, 3.098], [0.0, 6.003, 3.098], [-4.002, 4.002, 4.406], [-4.002, 8.004, 4.406], [-4.002, 12.006, 4.406], [0.0, 0.0, 4.406], [0.0, 4.002, 4.406], [0.0, 8.004, 4.406], [-2.002, 12.051, 5.736], [-5.988, 7.987, 5.722], [-6.013, 12.048, 5.7], [2.015, 7.986, 5.702], [-2.002, 3.992, 5.762], [-2.026, 7.974, 5.692], [-2.046, 9.99, 7.186], [-6.054, 10.035, 7.191], [-2.006, 1.94, 7.28], [-2.073, 6.025, 7.302], [2.037, 6.016, 7.288], [-5.914, 6.035, 7.355], [-0.08, 9.81, 8.744], [-0.018, 6.072, 8.772], [-3.964, 14.196, 8.851], [-4.066, 10.011, 8.758], [0.027, 1.906, 8.914], [-3.958, 5.918, 9.038], [-3.652, 12.1, 9.753], [-0.298, 4.06, 9.914], [0.099, 11.75, 10.051], [-0.237, 7.931, 10.271], [-7.796, 7.904, 10.592], [-5.841, 10.122, 10.693], [-4.243, 7.57, 10.877], [-2.043, 11.304, 11.344], [-1.926, 3.188, 11.392], [1.276, 4.424, 11.629], [-1.933, 7.353, 11.962], [1.099, 8.573, 12.104], [-4.38, 11.962, 12.041], [-5.171, 5.7, 12.187], [2.424, 6.418, 12.873], [-3.22, 9.59, 12.909], [-6.321, 7.933, 12.887], [-0.888, 4.976, 12.941], [-0.023, 11.303, 12.944], [-1.204, 1.672, 13.762], [-6.021, 11.209, 13.973], [-3.586, 6.439, 14.073], [-2.784, 12.785, 13.976], [-0.419, 8.046, 14.098], [-4.054, 15.335, 14.863], [-4.863, 8.897, 14.921], [-1.634, 10.482, 14.951], [0.771, 5.75, 14.924], [-2.47, 4.149, 14.945], [-0.209, 3.615, 15.466], [0.667, 10.02, 15.531], [-4.993, 13.205, 15.518], [-5.808, 6.802, 15.578], [-2.622, 8.423, 15.6], [-3.849, 10.886, 16.488], [1.797, 7.704, 16.488], [-0.639, 12.485, 16.507], [-7.045, 9.295, 16.469], [-1.429, 6.097, 16.506], [-4.255, 7.698, 17.604], [1.364, 4.49, 17.564], [-1.014, 9.308, 17.576], [-3.45, 14.091, 17.585], [-1.82, 2.908, 17.582], [-5.406, 10.014, 18.518], [0.226, 6.818, 18.514], [-2.209, 11.605, 18.524], [3.42, 8.418, 18.516], [-3.003, 5.212, 18.528], [-2.049, 7.332, 19.142], [-4.466, 12.132, 19.158], [1.164, 8.936, 19.144], [-5.271, 5.72, 19.157], [0.353, 2.532, 19.154], [-3.228, 9.634, 20.086], [2.407, 6.453, 20.08], [-0.021, 11.239, 20.077], [-6.418, 8.047, 20.096], [-0.805, 4.854, 20.067], [-3.623, 6.444, 21.161], [-6.011, 11.251, 21.192], [-0.41, 8.056, 21.159], [-2.816, 12.84, 21.193], [-1.206, 1.639, 21.185]]}}, {"contact_face": "(100)", "contact_strains_percent": [6.5, -0.5], "area_angstrom2": 64.1, "formula": "Ga16In16P38Si18Zr25", "electron_barrier_eV": 0.76, "hole_barrier_eV": 0.98, "interface_energy_J_per_m2": 0.25, "rough_electron_barriers_at_the_semiconductors_upper_and_lower_faces_from_the_field_in_its_middle_eV": [0.6, 0.92], "k_mesh": [6, 2, 1], "largest_force_eV_per_angstrom": 0.04, "relaxation_settled": true, "thickest_mixed_layer_angstrom": 2.0, "contact_atoms": 43, "contact_atoms_over_3.6_angstrom_from_the_semiconductors": 28, "structure_from_the_learned_potential": {"lattice_angstrom": [[4.002, 4.002, 0.0], [-8.004, 8.004, 0.0], [-4.725, 2.827, 37.431]], "species": ["Si", "Si", "Si", "Si", "Si", "Si", "Zr", "Zr", "Zr", "Zr", "Zr", "Zr", "P", "P", "P", "P", "P", "In", "Zr", "In", "In", "In", "P", "P", "P", "P", "Ga", "Ga", "Ga", "Ga", "P", "P", "P", "P", "In", "In", "In", "In", "P", "P", "P", "P", "Ga", "Ga", "Ga", "Ga", "P", "P", "P", "P", "In", "In", "In", "In", "P", "P", "P", "P", "Ga", "Ga", "Ga", "Ga", "P", "P", "P", "P", "In", "In", "In", "In", "P", "P", "P", "P", "Ga", "Ga", "Ga", "Ga", "P", "P", "P", "P", "P", "Zr", "Zr", "Zr", "Zr", "Zr", "Zr", "Si", "Si", "Si", "Si", "Si", "Si", "Zr", "Zr", "Zr", "Zr", "Zr", "Zr", "Si", "Si", "Si", "Si", "Si", "Si", "Zr", "Zr", "Zr", "Zr", "Zr", "Zr"], "cartesian_positions_angstrom": [[2.095, 3.885, -15.65], [-3.186, 9.183, -15.615], [-0.55, 6.546, -15.601], [-5.62, 9.53, -15.019], [-0.285, 4.162, -15.005], [-2.963, 6.737, -14.989], [-3.554, 11.588, -14.224], [1.813, 6.225, -14.176], [-0.842, 8.774, -13.977], [-4.191, 8.21, -13.15], [1.063, 2.968, -13.007], [-1.474, 5.552, -12.945], [3.163, 4.798, -12.388], [-6.133, 6.415, -12.45], [-3.279, 3.562, -12.23], [-2.364, 7.63, -11.453], [-0.266, 4.165, -11.08], [-6.508, 8.6, -11.046], [1.975, 6.0, -10.489], [-2.068, 9.769, -9.856], [-1.883, 5.804, -9.7], [1.946, 3.022, -9.538], [-0.196, 2.02, -8.427], [-4.028, 5.938, -8.355], [0.226, 6.03, -8.358], [-4.02, 10.018, -8.287], [0.012, 7.959, -7.003], [-4.028, 7.996, -7.036], [0.045, 0.075, -7.031], [-0.029, 4.002, -7.04], [-2.009, 7.991, -5.731], [-5.993, 8.006, -5.707], [2.005, 3.991, -5.735], [-2.001, 4.018, -5.696], [-2.001, 6.003, -4.164], [-6.003, 6.003, -4.164], [2.001, 2.001, -4.164], [2.001, 6.003, -4.164], [0.0, 6.003, -2.616], [-4.002, 6.003, -2.616], [-4.002, 10.005, -2.616], [0.0, 2.001, -2.616], [0.0, 8.004, -1.308], [-4.002, 8.004, -1.308], [0.0, 0.0, -1.308], [0.0, 4.002, -1.308], [-2.001, 8.004, 0.0], [-6.003, 8.004, 0.0], [2.001, 4.002, 0.0], [-2.001, 4.002, 0.0], [-2.001, 6.003, 1.549], [-6.003, 6.003, 1.549], [2.001, 2.001, 1.549], [2.001, 6.003, 1.549], [0.0, 6.003, 3.098], [-4.002, 6.003, 3.098], [-4.002, 10.005, 3.098], [0.0, 2.001, 3.098], [0.0, 8.004, 4.406], [-4.002, 8.004, 4.406], [0.0, 0.0, 4.406], [0.0, 4.002, 4.406], [-2.002, 7.972, 5.732], [-5.999, 8.026, 5.742], [2.01, 3.995, 5.697], [-2.012, 3.996, 5.699], [-2.001, 9.994, 7.238], [-1.997, 1.993, 7.229], [-1.995, 5.958, 7.283], [1.981, 2.045, 7.294], [-3.982, 10.05, 8.833], [0.03, 5.821, 8.813], [-0.043, 2.138, 8.824], [-4.02, 5.925, 8.84], [-0.036, 7.826, 9.998], [0.121, 0.119, 10.02], [-4.066, 7.993, 10.035], [-0.001, 3.986, 10.494], [-2.009, 7.592, 11.385], [-6.006, 8.58, 11.408], [-2.009, 9.78, 12.019], [3.006, 4.475, 12.067], [-3.025, 3.531, 12.106], [1.325, 2.643, 12.86], [-1.28, 5.389, 12.88], [-4.045, 7.952, 12.982], [-3.323, 11.285, 13.803], [-0.664, 8.619, 13.925], [2.01, 5.975, 13.927], [0.075, 4.053, 14.808], [-5.258, 9.428, 14.851], [-2.612, 6.671, 14.876], [0.338, 1.616, 15.385], [-2.311, 4.307, 15.426], [-5.043, 6.962, 15.431], [2.369, 3.684, 16.338], [-0.284, 6.34, 16.348], [-2.979, 8.995, 16.35], [-6.305, 8.356, 17.408], [-0.944, 3.004, 17.396], [-3.632, 5.669, 17.41], [-4.345, 10.307, 18.325], [1.003, 4.964, 18.339], [-1.672, 7.63, 18.334], [-0.6, 0.704, 18.911], [-3.252, 3.371, 18.904], [-5.943, 6.042, 18.896], [1.358, 2.643, 19.836], [-1.3, 5.326, 19.83], [-3.995, 8.003, 19.823], [-7.31, 7.324, 20.89], [-1.953, 2.003, 20.896], [-4.636, 4.683, 20.866]]}, "structure_relaxed_in_r2scan": {"lattice_angstrom": [[4.002, 4.002, 0.0], [-8.004, 8.004, 0.0], [-4.637, 2.812, 37.291]], "species": ["Si", "Si", "Si", "Si", "Si", "Si", "Zr", "Zr", "Zr", "Zr", "Zr", "Zr", "P", "P", "P", "P", "P", "In", "Zr", "In", "In", "In", "P", "P", "P", "P", "Ga", "Ga", "Ga", "Ga", "P", "P", "P", "P", "In", "In", "In", "In", "P", "P", "P", "P", "Ga", "Ga", "Ga", "Ga", "P", "P", "P", "P", "In", "In", "In", "In", "P", "P", "P", "P", "Ga", "Ga", "Ga", "Ga", "P", "P", "P", "P", "In", "In", "In", "In", "P", "P", "P", "P", "Ga", "Ga", "Ga", "Ga", "P", "P", "P", "P", "P", "Zr", "Zr", "Zr", "Zr", "Zr", "Zr", "Si", "Si", "Si", "Si", "Si", "Si", "Zr", "Zr", "Zr", "Zr", "Zr", "Zr", "Si", "Si", "Si", "Si", "Si", "Si", "Zr", "Zr", "Zr", "Zr", "Zr", "Zr"], "cartesian_positions_angstrom": [[2.007, 3.902, -15.626], [-3.276, 9.19, -15.541], [-0.666, 6.577, -15.544], [-5.714, 9.557, -14.951], [-0.365, 4.206, -15.0], [-3.074, 6.773, -14.936], [-3.643, 11.58, -14.218], [1.715, 6.255, -14.193], [-0.942, 8.827, -13.948], [-4.287, 8.292, -13.061], [0.966, 3.021, -13.025], [-1.538, 5.561, -12.932], [3.052, 4.841, -12.443], [-6.178, 6.502, -12.304], [-3.349, 3.62, -12.223], [-2.44, 7.545, -11.444], [-0.305, 4.171, -11.067], [-6.69, 8.746, -11.04], [1.983, 6.033, -10.48], [-2.022, 9.587, -9.871], [-1.841, 5.77, -9.672], [2.039, 3.154, -9.546], [-0.144, 2.006, -8.455], [-4.0, 5.908, -8.358], [0.257, 6.036, -8.33], [-3.988, 9.994, -8.323], [0.042, 7.954, -6.973], [-4.0, 7.989, -7.042], [0.083, 0.055, -7.05], [0.019, 3.991, -7.052], [-1.994, 7.987, -5.726], [-5.966, 8.003, -5.709], [2.042, 3.989, -5.737], [-1.962, 4.016, -5.694], [-2.001, 6.003, -4.164], [-6.003, 6.003, -4.164], [2.001, 2.001, -4.164], [2.001, 6.003, -4.164], [0.0, 6.003, -2.616], [-4.002, 6.003, -2.616], [-4.002, 10.005, -2.616], [0.0, 2.001, -2.616], [0.0, 8.004, -1.308], [-4.002, 8.004, -1.308], [0.0, 0.0, -1.308], [0.0, 4.002, -1.308], [-2.001, 8.004, 0.0], [-6.003, 8.004, 0.0], [2.001, 4.002, 0.0], [-2.001, 4.002, 0.0], [-2.001, 6.003, 1.549], [-6.003, 6.003, 1.549], [2.001, 2.001, 1.549], [2.001, 6.003, 1.549], [0.0, 6.003, 3.098], [-4.002, 6.003, 3.098], [-4.002, 10.005, 3.098], [0.0, 2.001, 3.098], [0.0, 8.004, 4.406], [-4.002, 8.004, 4.406], [0.0, 0.0, 4.406], [0.0, 4.002, 4.406], [-2.005, 7.971, 5.733], [-5.998, 8.024, 5.739], [2.01, 3.998, 5.704], [-2.01, 3.991, 5.704], [-2.008, 9.993, 7.245], [-1.992, 1.991, 7.25], [-1.99, 5.954, 7.291], [1.994, 2.038, 7.3], [-3.975, 10.055, 8.858], [0.029, 5.829, 8.831], [-0.024, 2.128, 8.832], [-4.027, 5.906, 8.838], [-0.048, 7.832, 10.04], [0.115, 0.123, 10.073], [-4.034, 7.971, 10.023], [0.038, 3.978, 10.48], [-2.047, 7.564, 11.36], [-5.957, 8.623, 11.372], [-2.027, 9.792, 12.065], [2.918, 4.417, 12.073], [-3.002, 3.585, 12.129], [1.254, 2.606, 12.866], [-1.291, 5.417, 12.898], [-4.042, 7.961, 12.986], [-3.336, 11.278, 13.81], [-0.641, 8.675, 13.97], [2.016, 6.003, 13.954], [0.063, 4.066, 14.794], [-5.271, 9.43, 14.86], [-2.624, 6.689, 14.885], [0.329, 1.63, 15.387], [-2.298, 4.334, 15.425], [-5.047, 6.993, 15.43], [2.35, 3.693, 16.317], [-0.292, 6.344, 16.323], [-2.988, 9.013, 16.326], [-6.315, 8.369, 17.412], [-0.952, 3.016, 17.395], [-3.643, 5.682, 17.396], [-4.339, 10.336, 18.288], [1.002, 4.985, 18.294], [-1.667, 7.648, 18.295], [-0.623, 0.712, 18.867], [-3.269, 3.376, 18.853], [-5.958, 6.042, 18.846], [1.354, 2.661, 19.743], [-1.293, 5.324, 19.745], [-4.008, 8.023, 19.721], [-7.312, 7.354, 20.826], [-1.96, 2.037, 20.839], [-4.625, 4.708, 20.796]]}}], "notes_on_the_results": {"notes": ["in cells 1 and 2 the two interfaces together are rich in the semiconductor's anions, as the search could choose among a face's endings and add atoms; a real contact with fewer to draw on could have another barrier", "in all of its cells the two crystals have mixed, so the interface isn't abrupt: the barrier there is that of the mixed layer found, and not of the contact's own crystal and face, and the interface energy includes the heat of that reaction, as far as this thin cell and short search let it go", "the search could add or remove atoms at the chemical potentials given, as if from a reservoir, and the interface energy includes what that gained; had the two crystals been their only source, with pure elements left over or the alloy's proportions shifted, the same cells would give 1.54 J/m², or less if those elements reacted in turn", "along (001) this ordered alloy is a stack of pure planes, and the search tried only three of each face's four endings, so which parent compound's layer meets the contact, and a surplus of up to a plane, may come from that limit or from only a slight preference"]}, "run_times": ["structure search with the learned potential PET-MAD, 2 runs (113 to 176 atoms): 639 to 930 s each on 16 vCPUs (AMD EPYC).", "r²SCAN relaxation in our DFT code, 2 runs (113 to 176 atoms): 93 to 299 s each on 16 vCPUs (AMD EPYC).", "r²SCAN single point in our DFT code (176 atoms): 501 s on 60 vCPUs (Intel Xeon).", "r²SCAN single point in our DFT code (113 atoms): 107 s on 16 vCPUs (AMD EPYC)."]}